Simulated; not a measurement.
{"formula": "Ho2Co3Ge5", "space_group": "C2/c", "property": "Bader charges", "method": {"name": "r²SCAN, with Bader's analysis of the density", "program": "our DFT code", "known_error": "In our tests on ten compounds of lanthanides with 4f in the core, our DFT code's charge on the lanthanide was 0.03 to 0.08 e higher than VASP's, and no other element's differed by more."}, "notes": ["Sites are numbered by element in the order of the structure's list, and are given only where an element's atoms differ by 0.05 e or more.", "A Bader charge is not an oxidation state: in a salt it's usually smaller, and in an alloy it also counts how the atoms share the space.", "Our own script averages the atoms' charges, and gives any maximum of the density on a bond between two like atoms of a non-metal or metalloid to those atoms.", "Electrons between the atoms, as in an electride, count as an atom's unless the density has a maximum there.", "The remaining notes are on the crystal's structure and ground state.", "Ho is calculated as trivalent, with its 4f electrons held in the core, so their moment and levels are left out. Its PAW file is pslibrary's, regenerated with an added f projector that was set by agreement with VASP.", "r²SCAN can give a metal moments that are too large, or that the real one lacks, and can choose the wrong order."], "values": {"mean_charges_e": {"Ho": 1.61, "Co": -0.4, "Ge": -0.41}, "charges_of_unlike_sites_e": {"Co1": -0.17, "Co2": -0.51, "Ge1": -0.29, "Ge2": -0.41, "Ge3": -0.37, "Ge4": -0.48}, "mean_basin_volumes_Å3": {"Ho": 15.5, "Co": 13.7, "Ge": 17.4}}, "structure": {"cell": {"a": 10.938, "b": 11.692, "c": 5.705, "beta": 119.49}, "sites": [["Ho", "8f", 0.2338, 0.1383, 0.2329], ["Co", "4e", 0, 0.5045, 0.25], ["Co", "8f", 0.0989, 0.1399, 0.6205], ["Ge", "4e", 0, 0.0091, 0.25], ["Ge", "4e", 0, 0.2697, 0.25], ["Ge", "4e", 0, 0.7167, 0.25], ["Ge", "8f", 0.168, 0.4068, 0.1727]], "relaxed_in": "r²SCAN", "starting_structure": "a calculated one from the Materials Project"}, "ground_state": {"method": "r²SCAN", "program": "our DFT code", "energy_above_hull_meV_per_atom": 0, "magnetic_order_without_4f_moments": "ferromagnetic"}, "run_times": {"this_property": ["Our DFT code, r²SCAN single point with Bader charges (20 atoms, 324 k-points, spin-polarised): 3.5 min on 16 vCPUs (AMD EPYC)."]}}